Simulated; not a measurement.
{"formula": "La3Te4Br", "space_group": "Pnma", "property": "spin–orbit splittings at the band edges", "method": {"name": "r²SCAN with spin–orbit coupling", "program": "dft", "known_error": "In our tests on 11 semiconductors with no atom heavier than tellurium, r²SCAN's split-off energies were typically 5% under the measured ones (in Carrier and Wei, arXiv:cond-mat/0403409), while its gaps are usually too narrow, and its spin splittings have had only one test against measurement (Sakano et al., arXiv:1205.3005)."}, "notes": ["The bands, and so the gap, were made self-consistent with spin–orbit coupling, with no atom moved.", "The crystal has an inversion, which with time reversal keeps every level twofold, so no band's spins are split.", "The remaining notes are on the crystal's structure and ground state.", "The ground state's band edges weren't searched for again with spin–orbit coupling, so its gap with that may be too wide. The ground state's two gaps alone don't show whether spin–orbit coupling has inverted the bands.", "With spin–orbit coupling a gap in r²SCAN+rVV10 is usually too narrow, unless the bands are inverted, so it needn't be nearer the real one than the gap without."], "caution": "Some of these results are doubtful; see the notes after them.", "structure": {"cell": {"a": 16.434, "b": 4.393, "c": 14.335}, "sites": [["La", "4c", 0.1194, 0.25, 0.2506], ["La", "4c", 0.1323, 0.25, 0.5745], ["La", "4c", 0.3742, 0.25, 0.4104], ["Te", "4c", 0.2172, 0.25, 0.0485], ["Te", "4c", 0.2322, 0.25, 0.7777], ["Te", "4c", 0.4275, 0.25, 0.919], ["Te", "4c", 0.476, 0.25, 0.6131], ["Br", "4c", 0.4323, 0.25, 0.203]], "relaxed_in": "r²SCAN+rVV10", "starting_structure": "a calculated one from the Materials Project"}, "values": {"r²SCAN_gap_without_the_coupling_eV": 0.27, "r²SCAN_gap_with_the_coupling_eV": 0.11, "valence_top_at": "Γ", "conduction_bottom_at": "Γ", "valence_spin_splitting_meV": 0, "valence_spin_splitting_coefficient_α_eV_Å": 0, "conduction_spin_splitting_meV": 0, "conduction_spin_splitting_coefficient_α_eV_Å": 0}, "ground_state": {"method": "r²SCAN+rVV10", "program": "dft", "energy_above_hull_meV_per_atom": 0, "magnetic_order": "none"}, "notes_on_the_results": {"notes": ["In so narrow a gap the coupling may have inverted the bands, which this calculation doesn't check.", "Without the coupling, neither edge is a threefold level that lies clear of the other bands, so no split-off energy is given.", "The remaining notes are on the crystal's structure and ground state.", "In r²SCAN+rVV10, a gap as narrow as this crystal's is often half the real one, or less."]}, "run_times": {"this_property": ["r²SCAN single point (32 atoms, 12 k-points): 21 s on 4 vCPUs (AMD EPYC).", "r²SCAN single point (32 atoms, 40 k-points): 17 s on 16 vCPUs (AMD EPYC).", "r²SCAN single point with band energies, 2 runs (32 atoms, 24 k-points): 18 s (bands at 4 k-points) and 48 s (bands at 62 k-points) on 16 vCPUs (AMD EPYC).", "r²SCAN+SOC single point with band energies (32 atoms, 20 k-points, with a search for the band edges over many further k-points): 81 s on 16 vCPUs (AMD EPYC).", "Together these used 45 vCPU-minutes."]}}